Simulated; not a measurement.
{"formula": "MgCdZn2Te4", "space_group": "I-42m", "property": "point defect", "of": {"defect": "interstitial H"}, "method": {"name": "r²SCAN+rVV10 supercell at one k-point, searched from several starting structures in PBEsol, corrected for its size, and set against HSE06's band edges", "program": "VASP 6.6.1, with our DFT code for the band edges and the permittivity, and pydefect 0.10.1 for the correction", "known_error": "Hydrogen's levels were 0.07 eV from measured ones on average in eight semiconductors; formation energies were 0.5 eV off for Schottky and Frenkel pairs, nearly all in halides, and a like calculation of neutral oxygen vacancies was 0.8 eV off."}, "notes": ["Charges from +1 to −1 were calculated, in a supercell of 48 atoms whose images lie 11.7 Å apart. There, at one mean-value k-point, away from Γ, VASP relaxed ten defect structures with PBEsol, and then, with r²SCAN+rVV10, the best at each charge that the defect held. A relaxation stops, often at its first step in the second functional, once it is predicted to gain under 4 meV more in the first or 8 meV in the second, and that gain is counted. One that runs out of steps may have up to 50 meV left. The size correction (after Kumagai and Oba) uses a static permittivity of 9.5 to 9.6 by axis.", "H₂ is taken as no richer than at 1000 K and 1 bar, and all else is at 0 K.", "Only its likeliest places were calculated, so a lower one may have been missed. Only the nearest neighbours are listed, so longer bonds may be left out.", "The remaining notes are on the crystal's structure and ground state.", "The gap in r²SCAN+rVV10 is typically 20 to 30% too narrow, by our tests.", "With spin–orbit coupling a gap in r²SCAN+rVV10 is usually too narrow, so it needn't be nearer the real one than the gap without."], "values": {"host_band_gap_eV": 2.24, "stable_charges": [1, -1], "transition_levels": [{"charges": "+1/-1", "above_valence_band_eV": 1.04, "below_conduction_band_eV": 1.2}], "formation_energy_with_fermi_level_at_valence_band_top_eV": {"+1": 1.01, "-1": 3.09}, "formation_energy_with_fermi_level_in_mid_gap_eV": 1.97, "growth_for_these_energies": {"favours_the_defect": "most", "chemical_potentials_from_elements_at_0_K_eV": {"H": -0.71}, "in_equilibrium_with": ["H₂ gas at 1000 K and 1 bar"]}}, "structure": {"cell": {"a": 6.249, "c": 12.684}, "sites": [["Mg", "2a", 0, 0, 0], ["Cd", "2b", 0, 0, 0.5], ["Zn", "4d", 0, 0.5, 0.25], ["Te", "8i", 0.2469, 0.2469, 0.134]], "relaxed_in": "r²SCAN+rVV10", "starting_structure": "a calculated one from the Alexandria database"}, "ground_state": {"method": "r²SCAN+rVV10", "program": "our DFT code", "energy_above_hull_meV_per_atom": 17, "magnetic_order": "none"}, "notes_on_the_results": {"notes": ["Aligned by the mean electrostatic potential, HSE06's valence-band top lies 0.25 eV below r²SCAN+rVV10's, and its conduction-band bottom 0.18 eV above r²SCAN+rVV10's, whose gap is 1.81 eV with the supercell's settings. These values leave out spin–orbit coupling, which narrows the ground state's gap by 0.27 eV. Unless it is said below, a deep level stays put while those edges move, so its depth changes by that edge's shift.", "The level (+1/−1) takes more than one electron at once (negative U), and there the charge 0 lies 0.48 eV higher with its hole self-trapped (and its self-interaction taken out).", "At a charge of +1, it has 1 Te at 1.69 Å. At a charge of −1, it has 1 Zn at 1.60 Å and 1 Mg at 1.98 Å, and one Zn atom has moved 1.3 Å towards it.", "The following capture's numbers are only for information, and aren't settled, since one of its two states is never stable. At a charge of 0 the defect can capture an electron from the conduction-band bottom, which frees 1.68 eV. The atoms then move, by 8.6 amu^½ Å in mass-weighted distance, and give 1.04 eV to phonons, so the emission peaks at 0.63 eV. Of that relaxation, 0.10 eV is the correction for the cell's size, mostly for the ions' polarisation beyond it. The motion and its forces are only those within the cell. By the forces that set off that motion, the phonons' mean energy is 38 meV, and so the Huang–Rhys factor is 28. That makes the band 0.47 eV wide at half its height in the cold, and 0.59 eV at 300 K. The two states' parabolas cross 0.10 eV up, which is the classical barrier to capture without light. Any error in HSE06's gap passes into these energies. This capture is at the level (0/−1), 0.56 eV above the valence-band top and 1.68 eV below the conduction-band bottom. That isn't among the levels above, since the state at a charge of 0 misses being stable by 0.48 eV where it comes nearest. In that state the hole traps itself. 26% of its orbital is on one H, with 32% in all on two Te and 12% on one Zn nearby. The H's bond to Zn, of 1.60 Å, lengthens by 0.13 Å, and its bond to Mg, of 1.98 Å, lengthens by 0.51 Å. The angle between those two bonds opens from 116° to 143°. Of the atoms that hold it, one H and one Te close from 3.19 to 2.59 Å.", "With the Fermi level at the valence-band top, the formation energy is 2.53 eV at a charge of 0. By these runs that charge is never stable."]}, "run_times": {"this_property": ["Our DFT code, r²SCAN single point, 2 runs (8 atoms): 4 s (36 k-points) and 11 s (147 k-points) on 4 vCPUs.", "Our DFT code, r²SCAN single point with band energies, 2 runs (8 atoms, 36 k-points): 6 s (bands at 17 k-points) and 15 s (bands at 39 k-points) on 4 vCPUs (AMD EPYC).", "Our DFT code, HSE06 single point with band energies (8 atoms, 75 k-points, bands at 3 k-points): 95 s on 16 vCPUs (AMD EPYC).", "Our DFT code, r²SCAN single point with band energies (8 atoms, 75 k-points, bands at 4 k-points): 10 s on 4 vCPUs (AMD EPYC).", "Our DFT code, r²SCAN DFPT Γ-point phonons, permittivity and Born charges with their ground state (8 atoms, 75 k-points, 6×6×6 k-mesh for the density and further k-points of its own for the field's response): 44 s on 16 vCPUs (AMD EPYC).", "pydefect, finite-size charge corrections, 18 runs: 2 to 5 s each on 4 vCPUs (AMD EPYC), summing to 51 s.", "Its runs, timed or not, include those on the perfect crystal, and any on an element, but not those behind its hull of competing phases."]}}